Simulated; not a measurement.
{"formula": "CaYAgIn", "space_group": "F-43m", "property": "plasma frequency and Fermi velocity", "method": {"name": "r²SCAN", "program": "The DFT code and BoltzTraP2 26.3.1", "known_error": "In our tests on 28 metals, its plasma frequencies missed the measured ones by 13% in the median and were mostly too high, most of all in the magnets Fe and FeSn, at 1.7 and 2.6 times the measured."}, "notes": ["BoltzTraP2 interpolated the bands from 172 irreducible k-points. The sums over the Fermi surface are at 300 K, without spin–orbit coupling. The plasma frequency is Drude's, unscreened. All electrons are taken to have one mean free path λ, which isn't calculated. Correlations that make electrons heavier are left out."], "structure": {"cell": {"a": 7.447}, "sites": [["Ca", "4a", 0, 0, 0], ["Y", "4b", 0.5, 0.5, 0.5], ["Ag", "4c", 0.25, 0.25, 0.25], ["In", "4d", 0.75, 0.75, 0.75]], "relaxed_in": "r²SCAN", "starting_structure": "a calculated one from the Alexandria database"}, "values": {"plasma_frequency_eV": 4.45, "rms_fermi_velocity_1e5_m_per_s": 5.86, "resistivity_times_mean_free_path_1e-16_ohm_m2": 15.4}, "ground_state": {"method": "r²SCAN", "program": "dft", "energy_above_hull_meV_per_atom": 7, "magnetic_order": "none"}, "notes_on_the_results": {"notes": ["On their own k-mesh, these sums have 0.57 states per eV and atom at the Fermi level."]}, "run_times": {"this_property": ["r²SCAN single point with band energies, 5 runs (4 atoms, 432 k-points): from 8 s (bands at 35 k-points) to 40 s (bands at 320 k-points) on 4 vCPUs (AMD EPYC), summing to 1.7 min.", "BoltzTraP2, band interpolation and Boltzmann transport, 3 runs (4 atoms, 4 bands): from 8 s (73 irreducible k-points) to 12 s (35 irreducible k-points) on 4 vCPUs (AMD EPYC), summing to 28 s.", "Together these used 8.6 vCPU-minutes."]}}